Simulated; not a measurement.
{"material": "Co(0001) on MgWO₄(−111) (wolframite structure)", "family": "metal films on oxides and halides", "design": {"metal": "Co(0001)", "substrate": "MgWO4(-111)"}, "interface": "Co(0001) on MgWO₄(−111) (wolframite structure)", "metal_structure": "hcp", "model": "A clean film on a clean face, at 0 K. It is strained to a common cell with at least six of its atoms to a layer, and never to a smaller one or a multiple of that, even where the two lattices match, so it usually meets the face at many different sites. The work of adhesion is the work to part them, or twice the metal's surface energy if that is less. The contact angle follows from it by the Young–Dupré equation.", "method": "r²SCAN+rVV10 with PAW at 450 eV, in the DFT code. The learned potential PET-MAD searched for the face's reconstruction and the film's placing, and DFT relaxed the lowest that it found, with the ceramic's lower half held and the film's outer layers rigid. There is no dipole correction. Each material's crystal and surface energy, and an insulator's band edges, were calculated once beforehand, and aren't among this design's timed runs.", "check_against_measurements": {"summary": "The work of adhesion was compared with published wetting, mostly read at second hand (Harding 1970, Ogino 1973, Li 1992, Gladkikh 2015, and others). Nearly all is of liquid drops, whose works were divided by 0.78, the median ratio of the liquids' measured tensions to the calculated surface energies. On 46 pairs, changes were 0.73 J/m² off, against 0.84 for predicting none, but changes of substrate alone were no better than predicting none, and Fe, Co and Ni on silica came out about 1 J/m² too low. So the least change is supported only for a change of metal. A single contact angle, fitted to all pairs, does better, at 0.60. Pairs that reacted in the laboratory were left out, though some are allowed here, such as Ti on MgO. The angle was not scored, and the height and the barrier are unchecked. Three pairs that were found later, on Y₂O₃ and BaTiO₃, were missed by 0.4 to 0.6 J/m², and leave those figures nearly as they are. Only 16 of the listed crystals were compared, so the rest are unchecked, as are films of Sb, Bi and compounds.", "properties": {"work of adhesion": {"bar": "missed, with an error in a change of 0.73 J/m² where at most 0.45 was allowed, and 73% of signs right where 80% were needed", "least_change_taken_as_resolved": "0.8 J/m²"}}, "failed": {"a work of adhesion's change between two substrates": "an error in a change of 0.68 J/m², against a bar of 0.45 and 0.60 for predicting no change"}}, "warnings": ["The pair was screened for reactions by a potential with no spin, which can miss this metal's.", "There is no Hubbard U, and no spin unless the metal is a magnet, so electrons that pass to the oxide's cations are poorly described."], "work_of_adhesion_J_per_m2": 1.04, "work_to_part_J_per_m2": 1.04, "work_to_part_before_sides_relax_J_per_m2": 2.06, "work_to_part_by_PET_MAD_J_per_m2": 0.99, "given_back_as_sides_relax_J_per_m2": {"film": 0.14, "ceramic": 0.87}, "contact_angle_degrees": 126, "metal_surface_energy_J_per_m2": 2.55, "ceramic_surface_energy_mean_of_both_faces_J_per_m2": 1.1, "first_layer_above_highest_ceramic_atom_angstrom": 1.66, "first_layer_to_nearest_ceramic_atom": {"Co–O": {"least_angstrom": 1.91, "mean_angstrom": 2.49, "film_atoms": 17, "film_atoms_near_the_least": 8, "near_means_within_angstrom": 0.35}, "Co–Mg": {"least_angstrom": 2.85, "mean_angstrom": 3.45, "film_atoms": 17, "film_atoms_near_the_least": 6, "near_means_within_angstrom": 0.35}, "Co–W": {"least_angstrom": 2.51, "mean_angstrom": 3.37, "film_atoms": 17, "film_atoms_near_the_least": 3, "near_means_within_angstrom": 0.35}}, "in_the_top_angstrom_of_a_cell_of_the_bare_face": "5 O and 1 Mg", "area_angstrom2": 89.1, "film_principal_strains": [0.0352, -0.0372], "angle_as_laid_between_film_shortest_in_plane_bond_and_face_shortest_repeat_degrees": 17.9, "k_mesh": [4, 2, 1], "electron_barrier_with_HSE06_edges_eV": 1.04, "ceramic_HSE06_gap_on_its_mesh_eV": 4.88, "barrier_range_over_the_middle_atoms_eV": 0.88, "barrier_definition": "The bulk's HSE06 conduction edge, lined up on the electrostatic potential at the slab's middle atoms, less the slab's r²SCAN+rVV10 Fermi level. The range is the span of those atoms' line-ups. That span is between single sites of a thin, relaxed slab, and isn't the mean's error. In 173 test designs the innermost atoms alone moved the mean by at most about 0.25 eV.", "bulk_HSE06_and_r2SCAN_edges_seconds_on_16_CPUs": 31, "crystals": ["MgWO₄ is indexed in P2/c, with a = 4.668 Å, b = 5.663 Å, c = 4.911 Å, β = 90.5°, as DFT relaxed it. It started from the Crystallography Open Database's entry 9013903, which PET-MAD relaxed first."], "structure_relaxed_by_PET_MAD": {"cell_angstrom": [[6.748, 0.0, 0.0], [-0.344, 13.208, 0.0], [0.0, 0.0, 26.501]], "elements": ["O", "O", "O", "O", "O", "O", "Mg", "Mg", "W", "W", "O", "O", "O", "O", "W", "W", "Mg", "Mg", "O", "O", "O", "O", "O", "O", "O", "O", "O", "O", "O", "O", "Mg", "Mg", "W", "W", "O", "O", "O", "O", "W", "W", "Mg", "Mg", "O", "O", "O", "O", "O", "O", "O", "O", "O", "O", "O", "O", "Mg", "Mg", "W", "W", "O", "O", "O", "O", "W", "W", "Mg", "Mg", "O", "O", "O", "O", "O", "O", "Co", "Co", "Co", "Co", "Co", "Co", "Co", "Co", "Co", "Co", "Co", "Co", "Co", "Co", "Co", "Co", "Co", "Co", "Co", "Co", "Co", "Co", "Co", "Co", "Co", "Co", "Co", "Co", "Co", "Co", "Co", "Co", "Co", "Co", "Co", "Co", "Co", "Co", "Co", "Co", "Co", "Co", "Co", "Co", "Co", "Co", "Co", "Co", "Co", "Co", "Co", "Co", "Co", "Co", "Co", "Co", "Co", "Co", "Co", "Co", "Co", "Co", "Co", "Co", "Co", "Co", "Co", "Co"], "positions_angstrom": [[2.415, 5.964, 5.558], [5.617, 12.568, 5.558], [4.972, 5.843, 5.5], [1.426, 12.447, 5.5], [4.18, 1.388, 5.835], [0.634, 7.992, 5.835], [2.248, 1.281, 6.33], [5.45, 7.885, 6.33], [3.934, 4.795, 6.505], [0.388, 11.399, 6.505], [0.258, 1.796, 6.384], [3.46, 8.4, 6.384], [2.578, 3.505, 6.311], [5.78, 10.109, 6.311], [5.547, 0.702, 6.677], [2.001, 7.306, 6.677], [0.606, 3.83, 6.902], [3.808, 10.434, 6.902], [5.28, 3.82, 7.237], [1.734, 10.424, 7.237], [0.734, 5.784, 7.54], [3.936, 12.388, 7.54], [3.489, 5.909, 7.842], [-0.057, 12.513, 7.842], [2.526, 1.098, 8.379], [5.728, 7.702, 8.379], [5.215, 1.204, 8.526], [1.669, 7.808, 8.526], [0.784, 3.157, 8.833], [3.986, 9.761, 8.833], [5.518, 3.1, 9.286], [1.972, 9.704, 9.286], [0.371, 6.345, 9.321], [3.573, 12.949, 9.321], [3.503, 3.527, 9.45], [-0.043, 10.131, 9.45], [5.759, 5.211, 9.581], [2.213, 11.815, 9.581], [2.159, 2.389, 9.703], [5.36, 8.998, 9.707], [3.739, 5.574, 9.835], [0.188, 12.171, 9.83], [1.702, 5.573, 10.252], [4.907, 12.183, 10.234], [0.707, 0.891, 10.435], [3.952, 7.492, 10.489], [3.432, 1.04, 10.648], [-0.1, 7.636, 10.648], [5.731, 2.86, 11.398], [2.239, 9.487, 11.365], [1.684, 2.913, 11.47], [4.896, 9.569, 11.438], [3.919, 4.901, 11.889], [0.301, 11.592, 11.909], [1.878, 4.835, 12.221], [5.007, 11.464, 12.2], [0.197, 1.478, 12.105], [3.415, 8.137, 12.129], [-0.108, 5.242, 12.588], [3.036, 11.863, 12.478], [5.586, 0.372, 12.533], [2.137, 6.938, 12.564], [5.188, 4.121, 12.914], [1.586, 10.747, 12.869], [3.522, 0.757, 12.626], [0.03, 7.341, 12.62], [1.538, 0.732, 13.139], [4.815, 7.556, 13.188], [3.874, 2.655, 13.524], [0.493, 9.196, 13.21], [-0.037, 2.725, 13.649], [3.203, 9.489, 13.621], [4.004, 23.407, 15.06], [5.94, 24.967, 15.13], [4.562, 21.004, 15.096], [6.47, 22.634, 15.013], [8.312, 24.266, 15.233], [4.958, 18.725, 15.147], [6.953, 20.3, 15.306], [8.906, 21.874, 15.206], [5.469, 16.443, 15.254], [7.408, 18.047, 15.194], [2.541, 19.503, 15.161], [3.925, 12.519, 15.17], [5.807, 14.034, 15.223], [7.772, 15.738, 15.188], [3.045, 17.186, 14.872], [8.163, 13.359, 14.974], [3.492, 14.883, 15.153], [3.546, 22.096, 17.073], [5.431, 23.655, 16.983], [3.965, 19.781, 17.058], [5.884, 21.356, 17.056], [7.81, 22.877, 17.077], [4.396, 17.448, 17.041], [6.343, 18.999, 17.093], [8.357, 20.553, 17.084], [4.838, 15.098, 17.103], [6.854, 16.682, 17.119], [8.806, 18.206, 17.005], [3.06, 24.415, 17.065], [5.302, 12.773, 17.06], [7.278, 14.351, 17.056], [2.452, 15.881, 17.044], [7.355, 25.256, 17.062], [2.888, 13.544, 17.005], [4.019, 23.414, 18.998], [5.963, 24.968, 18.998], [4.476, 21.084, 18.998], [6.421, 22.638, 18.998], [8.365, 24.191, 18.998], [4.934, 18.753, 18.998], [6.878, 20.307, 18.998], [8.822, 21.861, 18.998], [5.392, 16.422, 18.998], [7.336, 17.976, 18.998], [2.532, 19.53, 18.998], [3.905, 12.537, 18.998], [5.849, 14.091, 18.998], [7.793, 15.645, 18.998], [2.99, 17.199, 18.998], [8.251, 13.314, 18.998], [3.447, 14.868, 18.998], [3.523, 22.12, 21.001], [5.467, 23.673, 21.001], [3.981, 19.789, 21.001], [5.925, 21.343, 21.001], [7.869, 22.896, 21.001], [4.438, 17.458, 21.001], [6.383, 19.012, 21.001], [8.327, 20.566, 21.001], [4.896, 15.127, 21.001], [6.84, 16.681, 21.001], [8.784, 18.235, 21.001], [3.066, 24.45, 21.001], [5.354, 12.796, 21.001], [7.298, 14.35, 21.001], [2.494, 15.904, 21.001], [7.412, 25.227, 21.001], [2.952, 13.573, 21.001]]}, "structure_relaxed_by_DFT": {"cell_angstrom": [[6.748, 0.0, 0.0], [-0.344, 13.208, 0.0], [0.0, 0.0, 26.501]], "elements": ["O", "O", "O", "O", "O", "O", "Mg", "Mg", "W", "W", "O", "O", "O", "O", "W", "W", "Mg", "Mg", "O", "O", "O", "O", "O", "O", "O", "O", "O", "O", "O", "O", "Mg", "Mg", "W", "W", "O", "O", "O", "O", "W", "W", "Mg", "Mg", "O", "O", "O", "O", "O", "O", "O", "O", "O", "O", "O", "O", "Mg", "Mg", "W", "W", "O", "O", "O", "O", "W", "W", "Mg", "Mg", "O", "O", "O", "O", "O", "O", "Co", "Co", "Co", "Co", "Co", "Co", "Co", "Co", "Co", "Co", "Co", "Co", "Co", "Co", "Co", "Co", "Co", "Co", "Co", "Co", "Co", "Co", "Co", "Co", "Co", "Co", "Co", "Co", "Co", "Co", "Co", "Co", "Co", "Co", "Co", "Co", "Co", "Co", "Co", "Co", "Co", "Co", "Co", "Co", "Co", "Co", "Co", "Co", "Co", "Co", "Co", "Co", "Co", "Co", "Co", "Co", "Co", "Co", "Co", "Co", "Co", "Co", "Co", "Co", "Co", "Co", "Co", "Co"], "positions_angstrom": [[2.415, 5.964, 5.558], [5.617, 12.568, 5.558], [4.972, 5.843, 5.5], [1.426, 12.447, 5.5], [4.18, 1.388, 5.835], [0.634, 7.992, 5.835], [2.248, 1.281, 6.33], [5.45, 7.885, 6.33], [3.934, 4.795, 6.505], [0.388, 11.399, 6.505], [0.258, 1.796, 6.384], [3.46, 8.4, 6.384], [2.578, 3.505, 6.311], [5.78, 10.109, 6.311], [5.547, 0.702, 6.677], [2.001, 7.306, 6.677], [0.606, 3.83, 6.902], [3.808, 10.434, 6.902], [5.28, 3.82, 7.237], [1.734, 10.424, 7.237], [0.734, 5.784, 7.54], [3.936, 12.388, 7.54], [3.489, 5.909, 7.842], [-0.057, 12.513, 7.842], [2.526, 1.098, 8.379], [5.728, 7.702, 8.379], [5.215, 1.204, 8.526], [1.669, 7.808, 8.526], [0.784, 3.157, 8.833], [3.986, 9.761, 8.833], [5.518, 3.1, 9.286], [1.972, 9.704, 9.286], [0.371, 6.345, 9.321], [3.573, 12.949, 9.321], [3.503, 3.527, 9.45], [-0.043, 10.131, 9.45], [5.759, 5.211, 9.581], [2.213, 11.815, 9.581], [2.15, 2.387, 9.71], [5.353, 8.997, 9.716], [3.734, 5.595, 9.837], [0.201, 12.186, 9.863], [1.696, 5.566, 10.243], [4.916, 12.191, 10.226], [0.748, 0.909, 10.45], [3.967, 7.5, 10.475], [3.458, 1.044, 10.642], [-0.079, 7.635, 10.633], [5.703, 2.828, 11.317], [2.279, 9.483, 11.333], [1.686, 2.95, 11.469], [4.936, 9.551, 11.452], [3.888, 4.902, 11.824], [0.326, 11.582, 11.923], [1.843, 4.872, 12.214], [5.03, 11.452, 12.177], [0.286, 1.473, 12.173], [3.422, 8.119, 12.149], [-0.195, 5.259, 12.632], [3.069, 11.856, 12.467], [5.659, 0.374, 12.57], [2.105, 6.934, 12.54], [5.166, 4.02, 12.741], [1.62, 10.71, 12.864], [3.61, 0.722, 12.617], [0.011, 7.349, 12.6], [1.637, 0.764, 13.151], [4.811, 7.488, 13.17], [3.978, 2.625, 13.452], [0.54, 9.165, 13.173], [-0.031, 2.77, 13.552], [3.254, 9.46, 13.585], [4.043, 23.451, 15.134], [5.996, 24.934, 15.298], [4.621, 21.018, 15.198], [6.526, 22.654, 15.01], [8.38, 24.312, 15.314], [5.095, 18.746, 15.255], [7.045, 20.342, 15.446], [8.941, 21.895, 15.304], [5.568, 16.42, 15.291], [7.482, 18.036, 15.339], [2.642, 19.514, 15.303], [3.976, 12.527, 15.318], [5.879, 14.053, 15.358], [7.86, 15.691, 15.329], [3.128, 17.214, 14.971], [8.307, 13.36, 15.082], [3.56, 14.91, 15.274], [3.559, 22.092, 17.17], [5.458, 23.642, 17.164], [4.037, 19.779, 17.197], [5.929, 21.36, 17.196], [7.838, 22.864, 17.178], [4.428, 17.435, 17.146], [6.393, 18.989, 17.264], [8.395, 20.548, 17.287], [4.902, 15.109, 17.241], [6.846, 16.663, 17.248], [8.831, 18.202, 17.209], [3.071, 24.394, 17.224], [5.338, 12.768, 17.247], [7.323, 14.312, 17.187], [2.515, 15.895, 17.181], [7.399, 25.207, 17.255], [2.919, 13.543, 17.179], [4.126, 23.445, 19.262], [6.07, 24.999, 19.262], [4.583, 21.114, 19.262], [6.527, 22.668, 19.262], [8.472, 24.222, 19.262], [5.041, 18.783, 19.262], [6.985, 20.337, 19.262], [8.929, 21.891, 19.262], [5.498, 16.452, 19.262], [7.443, 18.006, 19.262], [2.639, 19.56, 19.262], [4.012, 12.568, 19.262], [5.956, 14.121, 19.262], [7.9, 15.675, 19.262], [3.097, 17.229, 19.262], [8.358, 13.344, 19.262], [3.554, 14.898, 19.262], [3.63, 22.15, 21.265], [5.574, 23.704, 21.265], [4.088, 19.819, 21.265], [6.032, 21.373, 21.265], [7.976, 22.927, 21.265], [4.545, 17.488, 21.265], [6.489, 19.042, 21.265], [8.434, 20.596, 21.265], [5.003, 15.157, 21.265], [6.947, 16.711, 21.265], [8.891, 18.265, 21.265], [3.172, 24.481, 21.265], [5.46, 12.826, 21.265], [7.405, 14.38, 21.265], [2.601, 15.934, 21.265], [7.518, 25.258, 21.265], [3.059, 13.603, 21.265]]}, "run_times": ["search of a film's placings with PET-MAD (140 atoms): 205 s on 16 vCPUs (Intel Xeon).", "r²SCAN+rVV10 relaxation of a slab (140 atoms): 705 s on 60 vCPUs (AMD EPYC).", "r²SCAN+rVV10 relaxation of a slab, 4 runs (68 to 72 atoms): 55 to 2,042 s each on 16 vCPUs (AMD EPYC, Intel Xeon).", "r²SCAN+rVV10 levels of a slab (140 atoms): 208 s on 60 vCPUs (Intel Xeon)."]}